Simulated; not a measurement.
{"reaction": "[AlH2(OH)]2 → 2 AlH2(OH)", "what": "Splitting the dimer of dihydrido(hydroxo)aluminium, in the gas", "ligands": {"OH": "hydroxo"}, "about": "Each species is calculated as one uncharged molecule in vacuum, in its lowest form found, whatever its form in a real solid, liquid or vapour. Molecules are chosen to fill series, and some have never been made.", "series": ["Splitting the dimer of MH2(OH), in the gas", "Splitting the dimer of Al(OH)Z2, in the gas", "Splitting the dimer of AlH2Z, in the gas"], "method": {"program": "The DFT code, in Gaussian basis sets, with all electrons and scalar relativity (X2C).", "structures": "Shapes, conformers and spins were searched with the learned potential OrbMol-v2. The lowest few of each spin were then relaxed in PBE0-D3(BJ), which also gave the harmonic vibrations. That used x2c-TZVPPall on C and H, and the energies' basis on other atoms.", "energies": "Single points on those structures, each with a search for lower electronic states, in x2c-TZVPPall (quadruple zeta from K on) with added diffuse functions, and with no counterpoise correction. Open shells are unrestricted, and so is a singlet where that lowers it. Each species has the spin that is lowest in ωB97M-V, which is the main method. ωB97M(2) is a double hybrid.", "CCSD(T)": "On restricted Hartree–Fock orbitals, in x2c-TZVPPall, plus MP2's change on going to x2c-QZVPPall with added diffuse functions. Hf to Hg instead have cc-pwCVTZ-PP and cc-pwCVQZ-PP, with core potentials. The valence is correlated, with any shells just under it, and the rest is frozen. It isn't extrapolated to a complete basis.", "thermal_terms": "An ideal gas at 1 bar, of rigid rotors with PBE0-D3(BJ)'s unscaled harmonic vibrations. The entropy of modes under about 100 cm⁻¹ is damped by Grimme's formula. Only one conformer counts, so entropies and free energies of floppy molecules are rough. All the methods share these terms, and the spin–orbit shift.", "charges_and_bond_orders": "Intrinsic charges and spin populations come from the DFT code's own form of intrinsic atomic orbitals, and bond orders are Wiberg–Mayer indices in similar orbitals.", "spin_orbit_coupling": "Only degenerate radicals' first-order lowering is counted, from their PBE0 orbitals, or for a free atom from the DFT code's built-in PBE atom."}, "check_against_measurements": "This reaction counts as unchecked, as the check had too few cases like it. On 20 measured enthalpies of splitting dimers (halides of Li, Na, K, Al, Ga, In, Sn and Fe, and Al2Me6), ωB97M-V is off by a mean of 5 kJ/mol (3.1%), and passes the marks that were set beforehand.", "check_of_the_search": "Of 139 random reactions that were searched again, with 2.5 times the effort and other random starts, 0 of 263 species and 2 of 32 saddles came out over 4 kJ/mol lower. The largest fall in a barrier was 41 kJ/mol (13%). The reaction enthalpies moved by a mean of 0.1 kJ/mol (0.04%). That leaves out 1 whose repeat hadn't ended.", "products_less_reactants": {"enthalpy_at_298_K_kJ_per_mol": {"ωB97M-V": 229.7, "PBE0-D3(BJ)": 232.0, "r²SCAN-D4": 237.1, "ωB97M(2)": 228.0, "CCSD(T)": 234.1}, "agreement": "The 5 values agree on its sign. They span 9 kJ/mol, or 4% of ωB97M-V's.", "its_parts_kJ_per_mol": {"ωB97M-V electronic energy": 239.1, "spin–orbit shift": 0.0, "PBE0-D3(BJ) zero-point energy": -13.5, "heating to 298 K": 4.2}, "PBE0-D3(BJ)_entropy_at_298_K_J_per_mol_K": 183, "ωB97M-V_Gibbs_energy_at_1_bar_kJ_per_mol": {"298 K": 175, "500 K": 138, "700 K": 102}, "D3(BJ)_dispersion's_part_of_PBE0's_value_kJ_per_mol": 8.4}, "ceilings_on_the_rate": {"method": "A rough ceiling, as no path was searched: the equilibrium constant, times the rate at which the two products would rejoin if every collision of hard spheres 5 Å across did so, and at most kT/h. A barrier to rejoining, a change of spin or the need to line up makes the real rate lower, perhaps by powers of ten. It's the forward rate alone, in the high-pressure limit, so a small molecule at a reactor's pressure can be far slower, and a surface far faster. The rates aren't checked against measurements, and an error of 10 kJ/mol changes one 8-fold at 300 °C. The methods share their entropies, whose error can be tenfold too, and isn't in the spread.", "200 °C": {"log10_of_the_rate_per_s": {"ωB97M-V": -6.2, "PBE0-D3(BJ)": -6.4, "r²SCAN-D4": -7.0, "ωB97M(2)": -6.0, "CCSD(T)": -6.7}, "spread_across_methods_in_powers_of_ten": 1.0, "in_ωB97M-V": {"set_by": "the products' parting", "ΔH_kJ_per_mol": 228, "log10_of_the_prefactor_of_exp(−ΔH/RT)_per_s": 19.0}}, "300 °C": {"log10_of_the_rate_per_s": {"ωB97M-V": -1.8, "PBE0-D3(BJ)": -2.0, "r²SCAN-D4": -2.5, "ωB97M(2)": -1.7, "CCSD(T)": -2.2}, "spread_across_methods_in_powers_of_ten": 0.8, "in_ωB97M-V": {"set_by": "the products' parting", "ΔH_kJ_per_mol": 227, "log10_of_the_prefactor_of_exp(−ΔH/RT)_per_s": 18.9}}, "400 °C": {"log10_of_the_rate_per_s": {"ωB97M-V": 1.2, "PBE0-D3(BJ)": 1.0, "r²SCAN-D4": 0.6, "ωB97M(2)": 1.3, "CCSD(T)": 0.9}, "spread_across_methods_in_powers_of_ten": 0.7, "in_ωB97M-V": {"set_by": "the products' parting", "ΔH_kJ_per_mol": 226, "log10_of_the_prefactor_of_exp(−ΔH/RT)_per_s": 18.8}}}, "species": [{"species": "[AlH2(OH)]2", "name": "dihydrido(hydroxo)aluminium dimer", "formula": "H6Al2O2", "spin": "singlet", "starts_relaxed": {"by the learned potential": 64, "by DFT, until clearly higher": 1}, "in_PBE0-D3(BJ)": {"bonds_to_the_centre": [{"ligand": "H", "count": 4, "distances_Å": {"Al–H": 1.584}, "bond_order": 0.89, "relaxed_force_constant_N_per_m": 210, "ligand's_intrinsic_charge_e": -0.26}, {"ligand": "OH", "count": 2, "binds": "bridging", "distances_Å": {"Al–O": [1.857, 1.857]}, "sum_of_those_bonds'_orders": 0.91, "ligand's_intrinsic_charge_e": -0.44}], "angles_degrees": {"H–Al–H": [123], "H–Al–O": [109, 113, 114], "O–Al–O": [81]}, "distance_between_the_centres_Å": 2.816, "bond_order_between_the_centres": 0.04, "centre's_charge_e": {"intrinsic": 0.95, "Bader": 2.37}, "dipole_moment_D": 0.01, "highest_filled_level_eV": -7.84, "orbital_gap_eV": 6.99, "zero_point_energy_kJ_per_mol": 153.4, "entropy_at_298_K_J_per_mol_K": 322, "strongest_harmonic_infrared_bands_[cm⁻¹,km/mol]": [[600, 288], [759, 933], [897, 395], [1918, 831], [3954, 243]], "atoms_Å": "Al 0.000 0.000 0.000; H 0.844 1.230 0.532; H -0.516 -0.101 -1.494; O 0.679 -1.647 0.526; H 1.047 -2.280 -0.087; Al -0.612 -2.090 1.786; H -1.460 -3.317 1.254; H -0.100 -1.994 3.281; O -1.289 -0.443 1.262; H -1.657 0.188 1.877"}}, {"species": "AlH2(OH)", "name": "dihydrido(hydroxo)aluminium", "formula": "H3AlO", "spin": "singlet", "starts_relaxed": {"by the learned potential": 24, "by DFT, until clearly higher": 3}, "in_PBE0-D3(BJ)": {"bonds_to_the_centre": [{"ligand": "H", "count": 2, "distances_Å": {"Al–H": 1.575}, "bond_order": 0.91, "relaxed_force_constant_N_per_m": 219, "ligand's_intrinsic_charge_e": -0.24}, {"ligand": "OH", "count": 1, "distances_Å": {"Al–O": 1.696}, "bond_order": 0.84, "relaxed_force_constant_N_per_m": 401, "ligand's_intrinsic_charge_e": -0.5}], "angles_degrees": {"H–Al–H": [124], "H–Al–O": [116, 120]}, "centre's_charge_e": {"intrinsic": 1.0, "Bader": 2.31}, "dipole_moment_D": 1.2, "highest_filled_level_eV": -8.39, "orbital_gap_eV": 7.33, "zero_point_energy_kJ_per_mol": 69.9, "entropy_at_298_K_J_per_mol_K": 253, "strongest_harmonic_infrared_bands_[cm⁻¹,km/mol]": [[617, 228], [670, 222], [860, 157], [1924, 157], [1959, 173]], "atoms_Å": "Al 0.000 0.000 0.000; H 0.223 0.383 -1.511; H 0.161 1.005 1.212; O -0.442 -1.611 0.293; H -0.605 -1.967 1.163"}}], "notes_on_the_results": {"remarks": ["The dimer is bridged by 2 OH."]}, "run_times": ["search over shapes, conformers and spins, with the learned potential OrbMol-v2, 2 runs (5 to 10 atoms): 26 to 124 s each on 4 vCPUs (AMD EPYC).", "PBE0-D3(BJ) relaxations and vibrations, in the DFT code, 2 runs (5 to 10 atoms): 55 to 99 s each on 4 vCPUs (AMD EPYC).", "single points in four functionals, with PBE0's charges and bond orders, in the DFT code, 2 runs (5 to 10 atoms): 21 to 64 s each on 4 vCPUs (AMD EPYC).", "CCSD(T) in a triple-zeta basis, and MP2 in a quadruple-zeta one, in the DFT code (10 atoms): 20 s on 8 vCPUs (AMD EPYC).", "CCSD(T) in a triple-zeta basis, and MP2 in a quadruple-zeta one, in the DFT code (5 atoms): 9 s on 4 vCPUs (AMD EPYC)."]}